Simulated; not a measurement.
{"formula": "Ra2MnMoO6", "space_group": "Fm-3m", "property": "relaxed structure and formation energy", "method": {"name": "r²SCAN+U (U = 1.7 eV on Mn and 2.7 eV on Mo)", "program": "dft", "known_error": "On oxides and halides with a U in our tests, it missed measured formation enthalpies by 0.03 eV per atom and volumes by 1% on average."}, "notes": ["DFT took every step of the relaxation. No distortion of lower symmetry was looked for, except any that an order of spins or orbitals brings, so the crystal may be unstable against one.", "The values with spin–orbit coupling rest on a further run, with no atom moved and the spins started along c. All the others leave it out.", "The hull is built from a list of measured and predicted phases of these elements, in the same method. Most of those were relaxed by a learned potential and then loosely by DFT, which in a few left the potential's cell as it was.", "The energies of the metals with a U, and of O₂, F₂ and Cl₂, each have a shift that is fitted to measured formation enthalpies.", "The formation energy is relative to bcc Ra, Mn's fitted energy, Mo's fitted energy and O₂'s fitted energy.", "Our list of phases has no other structure of this formula, so none was compared.", "Nearly all the compounds of Ra from which the hull is built are copies of like elements' compounds, so a missing competing phase is likelier than usual.", "Radium has no stable isotope, so this crystal is radioactive.", "Its gap is called direct or indirect in the zone of the magnetic cell, which is twice as large as the crystal's primitive cell and folds its bands.", "In our tests on oxides of divalent Mn or Ni, the gap in r²SCAN with a U was mostly too narrow, by up to 1.8 eV.", "r²SCAN+U can choose the wrong magnetic order, or give one to a crystal that really has none."], "structure": {"cell": {"a": 8.315}, "sites": [["Ra", "8c", 0.25, 0.25, 0.25], ["Mn", "4a", 0, 0, 0], ["Mo", "4b", 0.5, 0.5, 0.5], ["O", "24e", 0.2674, 0, 0]], "relaxed_in": "r²SCAN+U (U = 1.7 eV on Mn and 2.7 eV on Mo)", "before_relaxation": {"source": "a guess, made by putting other elements into another crystal's structure, with its cell estimated from like compounds, by learned potentials and a fit to DFT's volumes", "space_group": "Fm-3m", "cell": {"a": 8.26}, "sites": [["Ra", "8c", 0.25, 0.25, 0.25], ["Mn", "4a", 0, 0, 0], ["Mo", "4b", 0.5, 0.5, 0.5], ["O", "24e", 0.2642, 0, 0]]}}, "values": {"formation_energy_eV_per_atom": -2.577, "energy_above_hull_meV_per_atom": 0, "band_gap_eV": 1.87, "gap_is_direct": true, "least_direct_gap_eV": 1.87, "density_g_per_cm3": 8.07, "volume_Å3_per_atom": 14.37, "magnetic_order": "antiferromagnetic", "kind_of_order_is_decided_in_this_method": true, "net_moment_μB_per_formula_unit": 0.0, "formation_energy_with_spin_orbit_eV_per_atom": -2.576, "band_gap_with_spin_orbit_eV": 1.87, "dimensions_of_bonding": 3, "is_polar": false, "nearest_neighbours_Å": {"Mo–O": 1.93, "Mn–O": 2.22, "Ra–O": 2.94}, "neighbours": {"Ra": "12 O at 2.94 Å [RaO₁₂ cuboctahedron]", "Mn": "6 O at 2.22 Å [MnO₆ octahedron]", "Mo": "6 O at 1.93 Å [MoO₆ octahedron]", "O": "1 Mo at 1.93 Å, 1 Mn at 2.22 Å (Mo–O–Mn 180°) and 4 Ra at 2.94 Å"}, "shortest_distances_of_other_pairs_Å": {"Ra–Mn": 3.6, "Ra–Mo": 3.6}, "lowest_mixture_of_other_formulas": [{"formula": "Ra3Mo2O9", "space_group": "R-3c", "share_of_atoms": 0.7, "formation_energy_eV_per_atom": -2.663, "structure_is_by_analogy": true}, {"formula": "RaMn2O3", "space_group": "Immm", "share_of_atoms": 0.3, "formation_energy_eV_per_atom": -2.237, "structure_is_by_analogy": true}], "energy_above_that_mixture_meV_per_atom": -42}, "notes_on_the_results": {"notes": ["Through its 12 O, Ra shares faces with 6 Ra, 4 Mn and 4 Mo, and corners with 12 Ra. Through its 6 O, Mn shares faces with 8 Ra, and corners with 6 Mo. Through its 6 O, Mo shares faces with 8 Ra, and corners with 6 Mn.", "The relaxed crystal is itself among the listed phases, one built by analogy with a form of Ba₂MnMoO₆.", "Occupations of the d shells' natural orbitals, out of 1 for each spin, with U = 1.7 eV on Mn and 2.7 eV on Mo: Mn, majority 0.99 × 5 and minority 0.09 × 2, 0.03 × 3; Mo, 0.41 × 2, 0.38 × 3 in both spins."]}, "run_times": {"relaxation_and_ground_state": ["r²SCAN+U single point, 6 runs (spin-polarised): from 13 s (10 atoms, 4×4×4 k-mesh, light settings) to 51 s (10 atoms, 8×8×8 k-mesh) on 4 vCPUs (Intel Xeon), summing to 3.0 min.", "r²SCAN+U single point (20 atoms, 256 k-points, spin-polarised): 44 s on 16 vCPUs (Intel Xeon).", "r²SCAN+U relaxation (10 atoms, 5×5×5 k-mesh, spin-polarised, 5 steps): 60 s on 4 vCPUs (Intel Xeon).", "r²SCAN+U single point with band energies, 3 runs (20 atoms, 256 k-points, spin-polarised): from 14 s (bands at 18 k-points) to 30 s (bands at 39 k-points) on 16 vCPUs, summing to 68 s.", "r²SCAN+U single point with band energies (20 atoms, 25 k-points, bands at 8 k-points, spin-polarised): 33 s on 4 vCPUs (Intel Xeon).", "r²SCAN+U+SOC single point with band energies (20 atoms, 25 k-points, bands at 8 k-points): 1.9 min on 16 vCPUs (Intel Xeon).", "Together these used 79 vCPU-minutes."]}}